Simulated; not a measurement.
{"formula": "Cs3KHg2F9", "space_group": "P-3m1", "property": "band gap", "method": {"name": "HSE06, without phonons or spin–orbit coupling", "program": "dft", "known_error": "In our tests HSE06 and r²SCAN disagreed on which magnets are half-metals, as on Co₂MnSi and Co₂FeSi, and we have no test of one spin's gap against measurement."}, "notes": ["HSE06 exaggerates a metal's splitting of the spins, and can make a half-metal of one that really has no such gap, or no moments.", "The calculation keeps the crystal's symmetry, so it could miss a gap that needs orbitals or charges to order, or atoms to pair.", "The remaining notes are on the crystal's structure and ground state.", "Without a U, r²SCAN can turn an insulating oxide or halide with moments into a metal.", "r²SCAN can give a metal moments that are too large, or that the real one lacks, and can choose the wrong order."], "caution": "The crystal's structure or ground state is in some doubt; see the notes after the results.", "structure": {"cell": {"a": 6.551, "c": 8.056}, "sites": [["Cs", "1a", 0, 0, 0], ["Cs", "2d", "1/3", "2/3", 0.3452], ["K", "1b", 0, 0, 0.5], ["Hg", "2d", "1/3", "2/3", 0.8446], ["F", "3e", 0.5, 0, 0], ["F", "6i", 0.1753, 0.8247, 0.689]], "relaxed_in": "r²SCAN", "starting_structure": "a calculated one from the Alexandria database"}, "values": {"band_gap_eV": 0.0, "gap_of_one_spin_eV": 4.5, "sizes_of_the_largest_moments_within_atomic_spheres_μB": {"Hg": 0.17, "F": 0.12}}, "ground_state": {"method": "r²SCAN", "program": "dft", "energy_above_hull_meV_per_atom": 8, "band_gap_eV": 0.0, "band_gap_with_spin_orbit_eV": 0.0, "magnetic_order": "ferromagnetic", "kind_of_order_is_decided_in_this_method": false}, "notes_on_the_results": {"notes": ["It is a half-metal in HSE06: the majority spin has a gap of 4.50 eV, with the Fermi level about 0.8 eV above the gap's lower edge.", "In r²SCAN it is a half-metal too.", "The remaining notes are on the crystal's structure and ground state.", "The magnetic order is undecided, since the lowest states are too close to rank with confidence.", "The Hg ions lie on a symmetry axis and, by a rough count from the net moment, may have their d level partly filled. Uniform strains that split it led to no clearly lower state, but no run started from a Jahn–Teller distortion that alternates from ion to ion. So r²SCAN could have missed a gap that needs such a distortion, or an order of the orbitals or charges.", "The ground state's Fermi level lies about 0.2 eV below a gap of about 2.8 eV, with 1 hole between them for every 15 atoms."]}, "run_times": {"this_property": ["HSE06 single point with band energies (15 atoms, 4×4×4 k-mesh, bands at 4 k-points, spin-polarised): 1.7 min on 16 vCPUs (Intel Xeon)."]}}